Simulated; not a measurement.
{"formula": "CeNdGeCl2", "space_group": "P3m1", "property": "orbital make-up of the electronic states", "method": {"name": "r²SCAN+rVV10, with Löwdin's projections of the states", "program": "our DFT code", "known_error": "In our tests on 61 crystals, our DFT code and VASP agreed within 0.05 eV on a centre and 1 point on a share nine times in ten, but another choice of orbitals often changes a share by 10 to 60% of itself, and typically moves a centre by 0.1 eV, or by 0.3 for an early metal's d and 0.7 for a metal's p."}, "notes": ["Our DFT code projects the states on free atoms' orbitals, made orthogonal by Löwdin's method, and our own script averages over energy, so counts and shares are approximate.", "A shell's centre is the mean energy of the middle 80% of its filled states, over all its element's atoms, and its marks are the means around their 10% and 90% points. Its count includes its share of the bonds, so a formally empty shell has one too.", "Energies are from the valence-band top, and states are counted down to −12 eV, or −17 for Ce 5d, Nd 5d, Ge 4s, Ge 4p and Cl 3p. A shell may have gaps between its marks, so its centre is a mean and needn't be a level. Weight in a distant band can pull a mark far out, and the centre too.", "The shares of the highest filled and the lowest empty state are means over any states that are degenerate with them. Those within 0.3 eV can differ, since a flatter band nearby can outweigh that state.", "The rest of the states lies in shells that aren't named, such as most elements' outer s, or in no orbital, as between the atoms. Most metals' empty p shells aren't projected on, so their neighbours' counts and shares take in part of that weight.", "The d shells of Ce and Nd are wide enough to take in part of the neighbours' states, so their weight in the filled states can be too high.", "These states are calculated without spin–orbit coupling, which would split Ce 4f.", "The remaining notes are on the crystal's structure and ground state.", "Nd is calculated as trivalent, with its 4f electrons held in the core, so their moment and levels are left out. Its PAW file is pslibrary's, regenerated with an added f projector that was set by agreement with VASP.", "Beside the open 4f shell of trivalent Ce, Eu or Yb, the gap in r²SCAN+rVV10 usually opens at the 4f levels, and was 4 to 8 times too narrow in our tests on five oxides.", "r²SCAN+rVV10 can choose the wrong magnetic order, or give one to a crystal that really has none."], "caution": "The crystal's structure or ground state is in some doubt; see the notes after the results.", "values": {"filled_shells": {"Ce 5d": {"electrons_per_atom": 1.8, "centre_eV": -2.86, "lower_mark_eV": null, "upper_mark_eV": -0.6}, "Ce 4f": {"electrons_per_atom": 1.2, "centre_eV": -0.11, "lower_mark_eV": -1.4, "upper_mark_eV": 0.0}, "Nd 5d": {"electrons_per_atom": 1.8, "centre_eV": -2.68, "lower_mark_eV": -7.1, "upper_mark_eV": -0.6}, "Ge 4s": {"electrons_per_atom": 1.4, "centre_eV": -7.49, "lower_mark_eV": -7.8, "upper_mark_eV": -6.6}, "Ge 4p": {"electrons_per_atom": 3.2, "centre_eV": -1.15, "lower_mark_eV": -1.7, "upper_mark_eV": -0.6}, "Cl 3p": {"electrons_per_atom": 5.4, "centre_eV": -5.12, "lower_mark_eV": -5.8, "upper_mark_eV": -4.5}}, "shares_within_0.3_eV_of_the_valence_band_top_percent": {"Ce 4f": 97, "Nd 5d": 1, "Ce 5d": 1, "Ge 4p": 1}, "shares_within_0.3_eV_of_the_conduction_band_bottom_percent": {"Nd 5d": 46, "Ce 5d": 37, "Ce 4f": 7, "Cl 3p": 5, "Ge 4p": 3, "the rest": 3}, "shares_of_the_highest_filled_state_percent": {"Ce 4f": 99}, "shares_of_the_lowest_empty_state_percent": {"Nd 5d": 49, "Ce 5d": 42, "Cl 3p": 4, "Ce 4f": 2, "the rest": 3}}, "structure": {"cell": {"a": 4.295, "c": 8.934}, "sites": [["Ce", "1a", 0, 0, 0], ["Nd", "1b", "1/3", "2/3", 0.3776], ["Ge", "1c", "2/3", "1/3", 0.1897], ["Cl", "1a", 0, 0, 0.5481], ["Cl", "1b", "1/3", "2/3", 0.8304]], "relaxed_in": "r²SCAN+rVV10", "starting_structure": "a calculated one from the Open Quantum Materials Database"}, "ground_state": {"method": "r²SCAN+rVV10", "program": "our DFT code", "energy_above_hull_meV_per_atom": 0, "magnetic_order_without_the_4f_moments_of_Nd": "antiferromagnetic"}, "notes_on_the_results": {"notes": ["Part of Ce 5d lies far down, among the s bands, which pull its lower mark down to −7.8 eV, so that isn't given as a value.", "The remaining notes are on the crystal's structure and ground state.", "The crystal's relaxation moved far from the starting structure.", "r²SCAN leaves the 4f electron of trivalent Ce at the Fermi level, which can make an insulator a metal. A partly filled 4f shell has several states in r²SCAN, and a calculation can end in one that is up to 0.1 eV per atom above the lowest. Nd is really divalent in salts such as its diiodide, but is held trivalent here. So this crystal may really lie above a mixture that holds Nd²⁺."]}, "run_times": {"this_property": ["Our DFT code, r²SCAN+rVV10 single point with density of states (20 atoms, 4×4×4 k-mesh, 392-point k-mesh for the density of states, spin-polarised): 5.8 min on 16 vCPUs (AMD EPYC)."]}}